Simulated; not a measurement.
{"formula": "LaSc4Se6", "space_group": "Cmcm", "property": "band gap", "method": {"name": "HSE06, without phonons or spin–orbit coupling", "program": "dft", "known_error": "In our tests HSE06 closed several narrow gaps, of up to 0.3 eV, and an optical one of 0.75 eV. A zero can also be false where the real crystal has a lower symmetry."}, "notes": ["The calculation keeps the crystal's symmetry, so it could miss a gap that needs orbitals or charges to order, or atoms to pair."], "structure": {"cell": {"a": 3.929, "b": 12.754, "c": 19.952}, "sites": [["La", "4c", 0, 0.1551, 0.25], ["Sc", "8f", 0, 0.0943, 0.623], ["Sc", "8f", 0, 0.3571, 0.5381], ["Se", "4a", 0, 0, 0], ["Se", "4c", 0, 0.83, 0.25], ["Se", "8f", 0, 0.2677, 0.0877], ["Se", "8f", 0, 0.4573, 0.6585]], "relaxed_in": "r²SCAN", "starting_structure": "a calculated one from the Alexandria database"}, "values": {"band_gap_eV": 0.0}, "ground_state": {"method": "r²SCAN", "program": "dft", "energy_above_hull_meV_per_atom": 18, "band_gap_eV": 0.0, "magnetic_order": "none"}, "run_times": {"this_property": ["HSE06 single point with band energies (22 atoms, 54 k-points, bands at 9 k-points): 1.7 min on 32 vCPUs (Intel Xeon)."]}}